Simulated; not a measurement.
{"formula": "Na3PdSc3O8", "space_group": "R-3m", "property": "spin–orbit splittings at the band edges", "method": {"name": "r²SCAN with spin–orbit coupling", "program": "dft", "known_error": "In our tests on 11 semiconductors with no atom heavier than tellurium, r²SCAN's split-off energies were typically 5% under the measured ones (in Carrier and Wei, arXiv:cond-mat/0403409), while its gaps are usually too narrow, and its spin splittings have had only one test against measurement (Sakano et al., arXiv:1205.3005)."}, "notes": ["The bands, and so the gap, were made self-consistent with spin–orbit coupling, with no atom moved.", "The crystal has an inversion, which with time reversal keeps every level twofold, so no band's spins are split.", "Coordinates of k are in the reciprocal axes of the conventional cell.", "The remaining notes are on the crystal's structure and ground state.", "In our tests on compounds of Rh, Ir, Pd, Pt or Au with oxygen or a halogen, the gap in r²SCAN was typically 30 to 50% narrower than HSE06's, which may itself be too wide."], "structure": {"cell": {"a": 6.241, "c": 16.267}, "sites": [["Na", "9d", 0.5, 0, 0.5], ["Pd", "3a", 0, 0, 0], ["Sc", "9e", 0.5, 0, 0], ["O", "6c", 0, 0, 0.2666], ["O", "18h", 0.1602, 0.8398, 0.0663]], "relaxed_in": "r²SCAN", "starting_structure": "a calculated one from the Alexandria database"}, "values": {"r²SCAN_gap_without_the_coupling_eV": 2.01, "r²SCAN_gap_with_the_coupling_eV": 2.01, "valence_top_at": "zone-boundary point k = (0, 0.5, 1)", "conduction_bottom_at": "zone-boundary point k = (0, 0.5, 1)", "valence_spin_splitting_meV": 0, "valence_spin_splitting_coefficient_α_eV_Å": 0, "conduction_spin_splitting_meV": 0, "conduction_spin_splitting_coefficient_α_eV_Å": 0}, "ground_state": {"method": "r²SCAN", "program": "dft", "energy_above_hull_meV_per_atom": 9, "magnetic_order": "none"}, "notes_on_the_results": {"notes": ["Without the coupling, neither edge is a threefold level that lies clear of the other bands, so no split-off energy is given."]}, "run_times": {"this_property": ["r²SCAN+SOC single point with band energies (15 atoms, 4×4×4 k-mesh, with a search for the band edges over many further k-points): 8 s on 16 vCPUs (Intel Xeon)."]}}